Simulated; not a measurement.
{"material": "amorphous SiO₂/largely crystalline HfO₂ with an oxide layer of 75% Na and 25% Tb", "family": "dipole layers between amorphous silica and largely crystalline hafnia", "design": {"dopant": "Na", "codopant": "Tb", "share": 25}, "added_cations_1e14_per_cm2": {"Na": 5.44, "Tb": 1.81}, "method": "Learned potentials made this structure. NEP89 quenched the two films, and PET-MAD relaxed them, and then, with every mass set to 25 u, melted the middle of the stack at 5000 K, held it at 3200 K for 4.5 ps, cooled it to 1400 K in 9 ps and then to 100 K, and relaxed it. r²SCAN in our DFT code at 500 eV (PAW, Γ point, dipole correction) then relaxed it for up to 12 steps, towards 0.12 eV/Å. Atoms tagged 0 stayed where the potentials put them, and those tagged 2 moved as one body. The undoped stacks' and crystalline oxides' values were calculated beforehand in our DFT code, with the same PAW files. A threshold shift is the vacuum step of a blank, which is the same stack with a layer of HfO₂, less this stack's. The learned potential is poor for open 4f shells, so it melted Y in place of Tb, and only the DFT relaxation tells the two apart. There Tb is trivalent, with its 4f electrons held in the core, so their levels are left out of the gap.", "check_against_measurements": "This method missed its check: for six elements, differences between mean shifts were 0.32 V off, where 0.25 was allowed and predicting no change gives 0.44. That supports a large change's direction, and not its size. The other quantities are unchecked. No measured shift was compared for Na. No measured shift was compared for Tb.", "limits": "There is no silicon channel, gate metal or fixed charge, and the layer was put at the interface by hand. The potentials have no explicit long-range electrostatics. PET-MAD's energies favour large dipoles more than r²SCAN's do, so it probably exaggerates differences between layers. The slab's free faces can set its gap. The melt's height is fixed by an assumed volume for each oxide, which the added thickness mostly repeats.", "note": "This is one small glass. Its step scatters from glass to glass by 0.6 to 1.2 V, depending on the layer, so only the mean of many is a prediction. A state's shares are as our DFT code divides it among the atoms, and another division would give other shares.", "caution": "Some of these results are doubtful; see the notes after them.", "zero_of_the_shifts": "The blank only adds HfO₂ to HfO₂, which should shift nothing, yet its vacuum step lies 0.26 ± 0.05 V from that of the stack with no layer, for an unknown cause. So the zero of these shifts is unsure by about that much, and those from the blank were mostly more negative than the measured ones.", "threshold_shift_of_all_cells_V": {"mean": -1.317, "standard_error": 0.083, "cells": 126, "mean_from_the_stack_with_no_layer": -1.059}, "r2SCAN": {"vacuum_step_hafnia_less_silica_eV": -1.238, "slab_gap_eV": 3.762, "highest_filled_state_shares": {"Si": 0.05, "O": 0.94, "Hf": 0.0, "Tb": 0.0, "Na": 0.01}, "lowest_empty_state_shares": {"Si": 0.0, "O": 0.4, "Hf": 0.6, "Tb": 0.0, "Na": 0.0}, "threshold_shift_V": -0.614, "largest_force_left_eV_per_angstrom": 0.11, "dopants": {"Na": {"effective_coordination_number": 4.34, "oxygen_bond_angstrom": 2.421, "share_of_its_oxygens_on_Si": 0.74, "share_of_its_oxygens_on_Hf": 0.41}, "Tb": {"effective_coordination_number": 5.17, "oxygen_bond_angstrom": 2.254, "share_of_its_oxygens_on_Si": 0.55, "share_of_its_oxygens_on_Hf": 0.45}}, "Si_O_Si_bridges": 42, "oxygens_on_one_Si": 13, "O_O_bonds": 0}, "structure_from_the_learned_potentials": {"cell_angstrom": [10.5, 10.5, 28.0], "elements": "Si Si Si O O O O O Si O O O O O O O O O Si O Si O O O Si O O O O O Si O Si O O Si Si O Si Si Si O O O Si O O O Si O O Si O Si Si O O O O O O O O Si O O O Si Si O Si Si Hf O O Hf Hf O Hf O O O O O O Hf O Hf O Hf Hf O O Hf Hf O O O O Hf O O Hf O O O O Hf Hf Hf O Hf O O O O O Hf O O O O O Hf O Hf Hf O Hf O O O Hf O Hf O O O O O Hf O O O O Tb Tb Na O Na Na Na O O Na O O Na", "tags": "10100011001001011011010010101011010110001111011001101101000110010101100012212221222112122222121212221112112111221111212111212122111122222121112111111111111111", "positions_angstrom": [[3.6, 8.521, 12.352], [5.356, 6.507, 5.647], [5.254, 2.038, 9.129], [4.18, 5.397, 5.486], [1.628, 4.806, 5.415], [1.114, 8.47, 7.581], [3.675, 2.004, 9.825], [3.852, 3.044, 14.498], [8.049, 5.33, 5.859], [6.78, 2.412, 8.312], [7.856, 8.018, 17.195], [6.089, 2.103, 5.795], [2.906, 4.525, 7.711], [2.878, 3.028, 12.052], [0.042, 10.028, 5.783], [7.635, 3.375, 11.25], [4.072, 9.807, 11.442], [6.75, 5.894, 5.054], [2.703, 5.622, 8.93], [2.462, 8.867, 13.463], [1.043, 8.726, 5.989], [5.55, 8.02, 9.497], [2.514, 9.02, 5.43], [9.442, 9.755, 8.115], [0.472, 1.826, 9.321], [4.476, 9.098, 7.334], [2.872, 7.475, 11.317], [7.927, 3.803, 6.368], [0.551, 6.853, 12.286], [8.487, 1.21, 6.564], [8.972, 3.848, 10.47], [0.844, 0.511, 10.051], [0.017, 8.71, 8.739], [9.814, 4.75, 11.511], [3.513, 2.834, 5.774], [2.832, 3.22, 10.438], [6.57, 7.811, 18.155], [0.571, 7.324, 5.329], [4.574, 1.642, 6.147], [4.758, 7.742, 8.167], [4.219, 2.801, 12.973], [9.518, 2.452, 9.854], [5.847, 0.868, 10.138], [4.953, 1.359, 12.718], [0.358, 5.767, 5.768], [1.391, 3.139, 9.681], [0.792, 8.597, 10.176], [5.62, 6.753, 7.23], [9.351, 6.058, 8.294], [3.326, 4.77, 10.155], [8.766, 4.864, 9.201], [4.083, 9.208, 5.753], [5.34, 3.913, 12.534], [9.559, 6.015, 12.502], [9.804, 0.37, 6.987], [9.488, 7.453, 9.026], [4.896, 7.964, 5.028], [0.142, 5.61, 7.389], [4.504, 1.344, 7.751], [4.369, 5.8, 17.296], [9.381, 5.45, 14.004], [0.369, 1.413, 7.691], [4.37, 0.25, 5.329], [6.181, 4.158, 11.181], [9.456, 5.36, 5.032], [1.312, 6.122, 9.677], [3.315, 7.041, 8.334], [1.346, 7.242, 10.865], [5.421, 0.262, 11.602], [8.207, 6.273, 7.18], [3.06, 4.377, 6.087], [7.349, 2.369, 6.776], [3.109, 7.438, 17.706], [9.98, 5.173, 22.916], [6.483, 7.98, 22.971], [8.332, 4.91, 18.808], [1.233, 9.131, 22.54], [9.982, 10.423, 22.917], [8.23, 3.88, 22.545], [4.5, 3.291, 17.163], [1.232, 7.661, 21.15], [1.23, 5.137, 20.958], [2.98, 5.173, 22.911], [3.004, 0.964, 19.35], [5.106, 8.291, 17.527], [2.982, 1.297, 21.441], [2.83, 6.224, 19.318], [8.234, 9.13, 22.544], [6.478, 2.73, 22.972], [6.481, 1.294, 21.446], [1.231, 3.881, 22.539], [8.229, 2.409, 21.158], [9.973, 3.667, 18.694], [2.982, 6.547, 21.441], [10.142, 2.052, 17.396], [4.74, 10.386, 20.959], [8.912, 5.619, 16.979], [2.982, 7.983, 22.967], [4.737, 5.137, 20.96], [4.732, 3.881, 22.542], [4.37, 0.547, 17.148], [6.59, 6.415, 19.049], [4.819, 10.133, 18.859], [8.232, 7.66, 21.155], [9.659, 3.062, 15.774], [8.468, 0.973, 17.224], [8.231, 5.134, 20.961], [9.999, 7.469, 17.526], [1.314, 4.754, 18.858], [3.029, 2.04, 17.654], [4.734, 7.661, 21.153], [9.979, 1.295, 21.444], [5.488, 3.531, 9.864], [10.017, 1.026, 19.335], [1.271, 0.822, 17.322], [6.695, 3.848, 18.639], [8.231, 10.385, 20.962], [8.231, 10.408, 18.882], [6.481, 5.171, 22.918], [6.653, 9.032, 19.228], [3.028, 7.295, 15.647], [1.518, 5.348, 14.539], [1.23, 10.386, 20.957], [10.329, 4.868, 15.649], [9.985, 7.982, 22.967], [1.488, 7.36, 14.43], [4.735, 9.131, 22.542], [1.229, 2.41, 21.15], [1.243, 9.984, 18.873], [3.117, 8.988, 19.075], [6.441, 0.994, 19.293], [9.964, 6.293, 19.303], [6.483, 6.544, 21.445], [4.732, 2.411, 21.152], [9.981, 6.546, 21.443], [6.482, 10.421, 22.92], [2.983, 10.423, 22.91], [8.431, 7.12, 12.31], [2.98, 2.733, 22.965], [4.909, 7.873, 13.005], [4.806, 4.575, 18.759], [9.811, 9.06, 18.814], [9.982, 2.732, 22.969], [1.097, 5.936, 17.237], [6.723, 9.923, 11.989], [6.499, 7.743, 11.447], [3.289, 4.693, 15.69], [2.904, 10.346, 9.483], [6.431, 5.68, 10.872], [8.124, 7.386, 14.752], [6.407, 2.087, 17.023], [6.487, 5.153, 8.615], [2.978, 3.603, 19.142], [1.313, 8.468, 17.509], [8.146, 0.717, 10.508], [10.326, 7.579, 15.46], [1.594, 3.459, 16.956], [4.334, 9.314, 15.165]]}, "structure_after_r2SCAN": {"cell_angstrom": [10.5, 10.5, 28.0], "elements": "Si Si Si O O O O O Si O O O O O O O O O Si O Si O O O Si O O O O O Si O Si O O Si Si O Si Si Si O O O Si O O O Si O O Si O Si Si O O O O O O O O Si O O O Si Si O Si Si Hf O O Hf Hf O Hf O O O O O O Hf O Hf O Hf Hf O O Hf Hf O O O O Hf O O Hf O O O O Hf Hf Hf O Hf O O O O O Hf O O O O O Hf O Hf Hf O Hf O O O Hf O Hf O O O O O Hf O O O O Tb Tb Na O Na Na Na O O Na O O Na", "tags": "10100011001001011011010010101011010110001111011001101101000110010101100012212221222112122222121212221112112111221111212111212122111122222121112111111111111111", "positions_angstrom": [[3.782, 8.463, 12.21], [5.356, 6.507, 5.647], [5.297, 1.985, 9.133], [4.18, 5.397, 5.486], [1.628, 4.806, 5.415], [1.114, 8.47, 7.581], [3.733, 1.932, 9.85], [3.979, 2.739, 14.534], [8.049, 5.33, 5.859], [6.78, 2.412, 8.312], [8.512, 7.864, 17.153], [6.089, 2.103, 5.795], [2.906, 4.525, 7.711], [3.002, 2.981, 12.069], [0.042, 10.028, 5.783], [7.731, 3.364, 11.317], [4.194, 9.772, 11.331], [6.75, 5.894, 5.054], [2.737, 5.603, 8.935], [2.736, 8.815, 13.401], [1.043, 8.726, 5.989], [5.588, 7.978, 9.487], [2.514, 9.02, 5.43], [9.442, 9.755, 8.115], [0.494, 1.794, 9.316], [4.476, 9.098, 7.334], [2.972, 7.464, 11.204], [7.927, 3.803, 6.368], [0.747, 6.779, 12.292], [8.487, 1.21, 6.564], [9.036, 3.839, 10.48], [0.791, 0.435, 10.011], [0.017, 8.71, 8.739], [9.968, 4.678, 11.495], [3.513, 2.834, 5.774], [2.914, 3.174, 10.454], [7.237, 7.663, 18.123], [0.571, 7.324, 5.329], [4.574, 1.642, 6.147], [4.758, 7.742, 8.167], [4.33, 2.68, 12.986], [9.553, 2.455, 9.824], [5.956, 0.78, 10.042], [5.097, 1.293, 12.609], [0.358, 5.767, 5.768], [1.461, 3.051, 9.726], [0.793, 8.538, 10.18], [5.62, 6.753, 7.23], [9.351, 6.058, 8.294], [3.382, 4.727, 10.139], [8.781, 4.879, 9.235], [4.083, 9.208, 5.753], [5.436, 3.858, 12.647], [9.792, 5.926, 12.523], [9.804, 0.37, 6.987], [9.47, 7.459, 9.023], [4.896, 7.964, 5.028], [0.142, 5.61, 7.389], [4.504, 1.344, 7.751], [4.991, 5.665, 17.189], [9.729, 5.332, 14.019], [0.369, 1.413, 7.691], [4.37, 0.25, 5.329], [6.25, 4.098, 11.262], [9.456, 5.36, 5.032], [1.345, 6.076, 9.673], [3.315, 7.041, 8.334], [1.427, 7.214, 10.84], [5.552, 0.192, 11.504], [8.207, 6.273, 7.18], [3.06, 4.377, 6.087], [7.349, 2.369, 6.776], [3.778, 7.309, 17.634], [10.671, 5.01, 22.85], [7.174, 7.817, 22.906], [8.993, 4.715, 18.774], [1.924, 8.968, 22.475], [10.673, 10.26, 22.851], [8.922, 3.718, 22.479], [5.168, 3.166, 17.061], [1.923, 7.499, 21.084], [1.921, 4.974, 20.892], [3.672, 5.011, 22.846], [3.713, 0.825, 19.277], [5.774, 8.129, 17.502], [3.673, 1.135, 21.376], [3.501, 6.074, 19.235], [8.925, 8.968, 22.479], [7.17, 2.568, 22.906], [7.172, 1.132, 21.381], [1.922, 3.719, 22.474], [8.92, 2.247, 21.093], [10.628, 3.49, 18.643], [3.674, 6.385, 21.376], [10.85, 1.902, 17.313], [5.431, 10.224, 20.893], [9.515, 5.459, 16.963], [3.674, 7.821, 22.901], [5.428, 4.975, 20.894], [5.423, 3.718, 22.476], [5.058, 0.384, 17.063], [7.248, 6.265, 19.006], [5.495, 9.985, 18.788], [8.923, 7.498, 21.09], [10.329, 2.897, 15.691], [9.174, 0.819, 17.154], [8.922, 4.971, 20.896], [10.633, 7.304, 17.509], [1.977, 4.59, 18.785], [3.726, 1.885, 17.566], [5.425, 7.499, 21.088], [10.67, 1.132, 21.379], [5.539, 3.428, 9.981], [10.717, 0.869, 19.264], [1.964, 0.645, 17.248], [7.346, 3.697, 18.583], [8.922, 10.222, 20.896], [8.918, 10.271, 18.816], [7.172, 5.009, 22.853], [7.338, 8.887, 19.184], [3.57, 7.208, 15.572], [2.001, 5.234, 14.447], [1.921, 10.224, 20.892], [10.825, 4.74, 15.55], [10.676, 7.82, 22.902], [1.983, 7.244, 14.409], [5.426, 8.968, 22.477], [1.92, 2.247, 21.085], [1.905, 9.832, 18.807], [3.782, 8.851, 19.002], [7.125, 0.847, 19.221], [10.654, 6.112, 19.249], [7.174, 6.382, 21.38], [5.423, 2.249, 21.087], [10.672, 6.383, 21.378], [7.173, 10.258, 22.855], [3.674, 10.261, 22.845], [8.614, 6.982, 12.368], [3.671, 2.571, 22.9], [5.093, 7.79, 12.824], [5.457, 4.446, 18.66], [10.462, 8.902, 18.776], [10.673, 2.57, 22.904], [1.723, 5.739, 17.137], [6.863, 9.886, 11.925], [6.741, 7.69, 11.365], [3.778, 4.57, 15.648], [2.908, 10.329, 9.458], [6.469, 5.612, 10.903], [8.596, 7.281, 14.838], [7.097, 1.943, 16.998], [6.453, 5.105, 8.651], [3.675, 3.459, 19.076], [1.948, 8.284, 17.49], [8.285, 0.695, 10.559], [10.854, 7.443, 15.444], [2.239, 3.277, 16.972], [4.713, 9.303, 14.976]]}, "notes_on_the_results": {"known_limit": "Where our DFT code holds a lanthanide's 4f shell in the core, it uses pslibrary's PAW files with an added f projector. That projector was set by agreement with VASP, so a repeat in VASP isn't wholly independent. "}, "run_times": ["melt and quench of 2 cells with the learned potential PET-MAD, 64 runs (158 atoms): 2,491 to 6,196 s each on 4 vCPUs (AMD EPYC, Intel Xeon).", "r²SCAN relaxation in our DFT code, 127 runs (158 atoms): 100 to 1,220 s each on 16 vCPUs (AMD EPYC, Intel Xeon).", "HSE06 single point in our DFT code, 4 runs (158 atoms): 748 to 918 s each on 16 vCPUs (Intel Xeon)."]}